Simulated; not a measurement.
{"formula": "Nb3Al", "space_group": "Pm-3n", "property": "phonon spectrum", "method": {"name": "harmonic phonons by finite displacements in r²SCAN", "program": "Our DFT code for the forces and phonopy 4.13 for the interpolation, with our own scripts for the force constants and sums", "known_error": "In our tests of r²SCAN, 11 of 136 crystals with a measured structure had an imaginary mode, and in 7 crystals whose lowest mode was at 20i to 73i cm⁻¹, VASP's lay within 9 cm⁻¹ of it."}, "notes": ["The force constants are from frozen waves at 5 distinct wavevectors, on a superlattice that is at least 14 Å across.", "The electrons are smeared by 0.15 eV, which weakens any anomaly that comes from the Fermi surface.", "The zone's boundary is listed only where a wave doubles the cell.", "In a metal an imaginary mode can depend on the functional: in our test on a compound without moments, one of about 70i cm⁻¹ in r²SCAN was a real 75 in PBEsol.", "The k-points can move a metal's low modes far: in our tests a denser mesh raised one by half in one metal, and made a large imaginary one real in another.", "The dispersion's lines are in the reciprocal axes of the conventional cell, and run from Γ up to the wave that doubles the primitive cell. A point with * is interpolated, which is least sure for the lowest branches, and can make a real mode imaginary.", "A negative frequency is an imaginary one."], "caution": "Some of these results are doubtful; see the notes after them.", "values": {"has_imaginary_modes": true, "most_imaginary_frequency_cm-1": -89, "most_imaginary_at": "Γ", "highest_frequency_cm-1": 297, "optical_frequencies_at_gamma_cm-1": [-89, -89, -89, 43, 43, 43, 59, 110, 110, 110, 132, 132, 158, 158, 158, 291, 291, 291, 297, 297, 297], "frequencies_at_zone_boundary_cm-1": {"X": [-38, -38, 21, 21, 74, 74, 77, 77, 101, 101, 115, 115, 140, 140, 152, 152, 177, 177, 285, 285, 290, 290, 291, 291], "M": [40, 74, 74, 101, 103, 103, 120, 122, 122, 124, 124, 124, 131, 148, 175, 175, 182, 195, 283, 288, 291, 291, 292, 294], "R": [103, 103, 103, 103, 128, 128, 136, 136, 136, 136, 136, 136, 156, 156, 156, 156, 156, 156, 297, 297, 297, 297, 297, 297]}, "dispersion_cm-1": {"(ζ, 0, 0)": {"ζ = 0": [-89, -89, -89, 0, 0, 0, 43, 43, 43, 59, 110, 110, 110, 132, 132, 158, 158, 158, 291, 291, 291, 297, 297, 297], "ζ = 1/8*": [-86, -77, -77, 8, 8, 32, 42, 54, 54, 69, 105, 110, 110, 130, 142, 156, 156, 165, 291, 291, 291, 294, 296, 296], "ζ = 1/4*": [-77, -43, -43, 32, 32, 38, 50, 73, 73, 85, 110, 110, 110, 138, 152, 152, 158, 176, 288, 290, 290, 290, 294, 294], "ζ = 3/8*": [-62, 10, 10, 21, 63, 63, 63, 86, 92, 92, 113, 113, 133, 144, 144, 152, 170, 180, 284, 288, 290, 290, 292, 292], "ζ = 1/2": [-38, -38, 21, 21, 74, 74, 77, 77, 101, 101, 115, 115, 140, 140, 152, 152, 177, 177, 285, 285, 290, 290, 291, 291]}, "(ζ, ζ, 0)": {"ζ = 0": [-89, -89, -89, 0, 0, 0, 43, 43, 43, 59, 110, 110, 110, 132, 132, 158, 158, 158, 291, 291, 291, 297, 297, 297], "ζ = 1/8*": [-75, -73, -64, -19, 4, 45, 55, 56, 69, 78, 102, 109, 110, 136, 141, 155, 164, 165, 291, 291, 291, 293, 293, 295], "ζ = 1/4*": [-13, -6, 4, 46, 61, 82, 83, 83, 102, 108, 113, 114, 116, 146, 148, 150, 172, 177, 285, 288, 290, 290, 291, 292], "ζ = 3/8*": [41, 61, 63, 94, 97, 105, 108, 111, 111, 112, 120, 123, 140, 147, 157, 166, 179, 191, 282, 288, 290, 290, 291, 292], "ζ = 1/2": [40, 74, 74, 101, 103, 103, 120, 122, 122, 124, 124, 124, 131, 148, 175, 175, 182, 195, 283, 288, 291, 291, 292, 294]}, "(ζ, ζ, ζ)": {"ζ = 0": [-89, -89, -89, 0, 0, 0, 43, 43, 43, 59, 110, 110, 110, 132, 132, 158, 158, 158, 291, 291, 291, 297, 297, 297], "ζ = 1/8*": [-62, -62, -58, 17, 17, 36, 63, 63, 85, 85, 102, 102, 118, 139, 139, 159, 164, 164, 290, 290, 290, 291, 293, 293], "ζ = 1/4": [65, 65, 71, 71, 74, 76, 95, 95, 109, 111, 111, 141, 145, 146, 146, 161, 169, 169, 285, 287, 287, 288, 292, 292], "ζ = 3/8*": [97, 97, 100, 100, 111, 111, 115, 115, 125, 137, 137, 146, 152, 152, 159, 163, 163, 169, 291, 292, 292, 292, 295, 295], "ζ = 1/2": [103, 103, 103, 103, 128, 128, 136, 136, 136, 136, 136, 136, 156, 156, 156, 156, 156, 156, 297, 297, 297, 297, 297, 297]}}, "density_of_states": {"bin_width_cm-1": 20, "percent_of_modes": [1, 2, 5, 7, 9, 16, 9, 13, 8, 2, 0, 0, 0, 0, 25], "percent_imaginary": 2.8}, "mean_frequency_cm-1": null, "zero_point_energy_meV_per_atom": null, "vibrational_entropy_J_per_K_mol_atoms": null, "isochoric_heat_capacity_J_per_K_mol_atoms": null}, "structure": {"cell": {"a": 5.184}, "sites": [["Nb", "6c", 0.25, 0, 0.5], ["Al", "2a", 0, 0, 0]], "relaxed_in": "r²SCAN", "starting_structure": "a calculated one from the Materials Project"}, "ground_state": {"method": "r²SCAN", "program": "our DFT code", "energy_above_hull_meV_per_atom": 37, "magnetic_order": "none"}, "notes_on_the_results": {"notes": ["The imaginary modes weren't calculated again with more k-points, although too few can make one where the bands are steep.", "There are imaginary modes at 2 of the 5 wavevectors that were calculated. The lowest calculated mode is 89i cm⁻¹ at Γ. It has 100% of its kinetic energy on Nb. Nb moves furthest. So the crystal, as calculated, would distort at 0 K, unless zero-point motion prevents it. Heat can make such a structure stable, which harmonic phonons can't show.", "The sums over the modes don't count as values, since they need every mode to be real. With every imaginary mode, which is 2.8% of all, taken as a real one of the same size, the sums over the zone give a mean frequency of 156 cm⁻¹, a zero-point energy of 29.0 meV per atom, and at 298 K an entropy of 37.3 and a heat capacity of 23.5 J/(K·mol of atoms). The lowest gap in the spectrum runs from 195 to 283 cm⁻¹."]}, "run_times": {"this_property": ["Our DFT code, r²SCAN single point (8 atoms, 1,024 k-points): 9 s on 4 vCPUs (AMD EPYC).", "Our DFT code, r²SCAN single point, 10 runs: from 29 s (8 atoms, 1,024 k-points) to 3.1 min (32 atoms, 256 k-points) on 16 vCPUs (AMD EPYC), summing to 13 min.", "phonopy, phonon spectrum and thermal properties from given force constants (8 atoms): 2 s on 4 vCPUs (AMD EPYC).", "phonopy, phonon density of states from given force constants (8 atoms): 2 s on 4 vCPUs (AMD EPYC).", "phonopy, phonon dispersion from given force constants (8 atoms): 1 s on 4 vCPUs (AMD EPYC).", "Together these used 3.6 vCPU-hours."]}}